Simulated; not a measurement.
{"formula": "Pd3Au2Sn2", "space_group": "C2/m", "property": "plasma frequency and Fermi velocity", "method": {"name": "r²SCAN", "program": "The DFT code and BoltzTraP2 26.3.1", "known_error": "In our tests on 28 metals, its plasma frequencies missed the measured ones by 13% in the median and were mostly too high, most of all in the magnets Fe and FeSn, at 1.7 and 2.6 times the measured."}, "notes": ["BoltzTraP2 interpolated the bands from 1234 irreducible k-points. The sums over the Fermi surface are at 300 K, without spin–orbit coupling. The plasma frequency is Drude's, unscreened. All electrons are taken to have one mean free path λ, which isn't calculated. Correlations that make electrons heavier are left out."], "values": {"plasma_frequency_eV": 5.95, "rms_fermi_velocity_1e5_m_per_s": 8.2, "resistivity_times_mean_free_path_1e-16_ohm_m2": 12.4, "lowest_plasma_frequency_eV": 4.79, "highest_plasma_frequency_eV": 6.88, "resistivity_times_mean_free_path_along_best_axis_1e-16_ohm_m2": 9.55, "resistivity_times_mean_free_path_along_worst_axis_1e-16_ohm_m2": 17.8}, "structure": {"cell": {"a": 8.898, "b": 4.14, "c": 6.762, "beta": 100.1}, "sites": [["Pd", "2a", 0, 0, 0], ["Pd", "4i", 0.279, 0, 0.8427], ["Au", "4i", 0.1378, 0, 0.4172], ["Sn", "4i", 0.4188, 0, 0.2395]], "relaxed_in": "r²SCAN", "starting_structure": "a calculated one from the Alexandria database"}, "ground_state": {"method": "r²SCAN", "program": "dft", "energy_above_hull_meV_per_atom": 67, "magnetic_order": "none"}, "notes_on_the_results": {"notes": ["The plasma frequency is 6.88 eV at 5° from a, 5.99 along b and 4.79 at 5° from the normal to the ab plane, with a root mean square of 5.95. On their own k-mesh, these sums have 0.35 states per eV and atom at the Fermi level.", "The resistivity times λ is 9.55 × 10⁻¹⁶ Ω m² at 11° from a, 12.3 along b and 17.8 at 11° from the normal to the ab plane, with a harmonic mean of 12.4."]}, "run_times": {"this_property": ["r²SCAN single point with band energies, 5 runs (7 atoms, 400 k-points): from 12 s (bands at 162 k-points) to 21 s (bands at 1,234 k-points) on 16 vCPUs, summing to 72 s.", "BoltzTraP2, band interpolation and Boltzmann transport, 3 runs (7 atoms, 5 bands): from 18 s (162 irreducible k-points) to 23 s (1,234 irreducible k-points) on 4 vCPUs (AMD EPYC), summing to 62 s.", "Together these used 23 vCPU-minutes."]}}